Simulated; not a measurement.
{"series": "Ions by the loss of OH from TiF₄₋ₙ(OH)ₙ, in the gas", "what_changes": "the number of F ligands that OH replaces, n", "about": "These values are gathered from the members' own records, and the series may have further members that aren't given here. A pair of members is compared in the methods that have both. The methods disagree on it if two put it in opposite orders, each by more than any stated margin, and it's otherwise too close to tell if one is within that margin. Signs are counted likewise. A percentage is null where the mean size is within the margin. Agreement between methods doesn't show that they're right.", "quantities": [{"quantity": "the threshold at 0 K of dissociative attachment, with the electron on what is lost, in eV", "methods_and_checks": ["A threshold is the least energy that an electron has to bring for the parts at rest, with no barrier or resonance calculated, and a negative one means that the step gives out energy. Single points in PySCF, in a triple-zeta basis with diffuse functions (quadruple zeta for CCSD(T)), on ωB97X-D3(BJ) structures, with a shared spin–orbit shift and, unless the value is vertical, zero-point energy. A member may never have been made. Each ion has the lowest form that any start reached. Other isomers weren't searched for, and may lie lower. Thresholds of attachment aren't checked against measurements."], "members": [{"member": "e⁻ + TiF3(OH) → TiF3 + OH⁻", "ωB97M-V": 2.72, "PBE0-D3(BJ)": 2.88, "r²SCAN-D4": 3.15, "B2GP-PLYP-D3(BJ)": 2.86, "CCSD(T)": 2.88}, {"member": "e⁻ + TiF2(OH)2 → TiF2(OH) + OH⁻", "ωB97M-V": 2.69, "PBE0-D3(BJ)": 2.84, "r²SCAN-D4": 3.11, "B2GP-PLYP-D3(BJ)": 2.82, "CCSD(T)": 2.83}, {"member": "e⁻ + TiF(OH)3 → TiF(OH)2 + OH⁻", "ωB97M-V": 2.66, "PBE0-D3(BJ)": 2.83, "r²SCAN-D4": 3.09, "B2GP-PLYP-D3(BJ)": 2.8, "CCSD(T)": 2.81}, {"member": "e⁻ + Ti(OH)4 → Ti(OH)3 + OH⁻", "ωB97M-V": 2.64, "PBE0-D3(BJ)": 2.81, "r²SCAN-D4": 3.05, "B2GP-PLYP-D3(BJ)": 2.79, "CCSD(T)": 2.8}], "agreement": {"margin": 0.05, "all methods": {"on_each_member's_sign": {"agree": 4, "disagree": 0}, "on_each_pair's_order": {"agree": 1, "disagree": 0, "too_close_to_tell": 5}}, "PBE0-D3(BJ) against ωB97M-V": {"on_each_member's_sign": {"agree": 4, "disagree": 0}, "on_each_pair's_order": {"agree": 1, "disagree": 0, "too_close_to_tell": 5}, "mean_difference": 0.162, "mean_absolute_difference_as_percent_of_the_mean_size": 6.1, "mean_absolute_difference_in_changes_between_members_as_percent_of_their_mean_size": null}, "r²SCAN-D4 against ωB97M-V": {"on_each_member's_sign": {"agree": 4, "disagree": 0}, "on_each_pair's_order": {"agree": 2, "disagree": 0, "too_close_to_tell": 4}, "mean_difference": 0.422, "mean_absolute_difference_as_percent_of_the_mean_size": 15.8, "mean_absolute_difference_in_changes_between_members_as_percent_of_their_mean_size": null}, "B2GP-PLYP-D3(BJ) against ωB97M-V": {"on_each_member's_sign": {"agree": 4, "disagree": 0}, "on_each_pair's_order": {"agree": 2, "disagree": 0, "too_close_to_tell": 4}, "mean_difference": 0.14, "mean_absolute_difference_as_percent_of_the_mean_size": 5.2, "mean_absolute_difference_in_changes_between_members_as_percent_of_their_mean_size": null}, "CCSD(T) against ωB97M-V": {"on_each_member's_sign": {"agree": 4, "disagree": 0}, "on_each_pair's_order": {"agree": 2, "disagree": 0, "too_close_to_tell": 4}, "mean_difference": 0.152, "mean_absolute_difference_as_percent_of_the_mean_size": 5.7, "mean_absolute_difference_in_changes_between_members_as_percent_of_their_mean_size": null}}}, {"quantity": "the threshold at 0 K of dissociative ionisation, in eV", "methods_and_checks": ["A threshold is the least energy that an electron has to bring for the parts at rest, with no barrier or resonance calculated, and a negative one means that the step gives out energy. Single points in PySCF, in a triple-zeta basis with diffuse functions (quadruple zeta for CCSD(T)), on ωB97X-D3(BJ) structures, with a shared spin–orbit shift and, unless the value is vertical, zero-point energy. A member may never have been made. Each ion has the lowest form that any start reached. Other isomers weren't searched for, and may lie lower. The check that follows covers only the members that are marked as within it. On 16 measured thresholds of dissociative ionisation (of halomethanes, three hydrides and three carbonyls), ωB97M-V is off by a mean of 0.25 eV (2.1%), which passes the limit of 3% that was set beforehand, as do its trends."], "members": [{"member": "e⁻ + TiF3(OH) → TiF3⁺ + OH + 2 e⁻", "ωB97M-V": 13.9, "PBE0-D3(BJ)": 13.82, "r²SCAN-D4": 13.81, "B2GP-PLYP-D3(BJ)": 13.95, "CCSD(T)": 14.06}, {"member": "e⁻ + TiF2(OH)2 → TiF2(OH)⁺ + OH + 2 e⁻", "ωB97M-V": 13.11, "PBE0-D3(BJ)": 13.03, "r²SCAN-D4": 13.05, "B2GP-PLYP-D3(BJ)": 13.14, "CCSD(T)": 13.26}, {"member": "e⁻ + TiF(OH)3 → TiF(OH)2⁺ + OH + 2 e⁻", "ωB97M-V": 12.43, "PBE0-D3(BJ)": 12.34, "r²SCAN-D4": 12.39, "B2GP-PLYP-D3(BJ)": 12.43, "CCSD(T)": 12.56}, {"member": "e⁻ + Ti(OH)4 → Ti(OH)3⁺ + OH + 2 e⁻", "ωB97M-V": 11.81, "PBE0-D3(BJ)": 11.73, "r²SCAN-D4": 11.79, "B2GP-PLYP-D3(BJ)": 11.81, "CCSD(T)": 11.95}], "agreement": {"margin": 0.05, "all methods": {"on_each_member's_sign": {"agree": 4, "disagree": 0}, "on_each_pair's_order": {"agree": 6, "disagree": 0}}, "PBE0-D3(BJ) against ωB97M-V": {"on_each_member's_sign": {"agree": 4, "disagree": 0}, "on_each_pair's_order": {"agree": 6, "disagree": 0}, "mean_difference": -0.0825, "mean_absolute_difference_as_percent_of_the_mean_size": 0.6, "mean_absolute_difference_in_changes_between_members_as_percent_of_their_mean_size": 0.4}, "r²SCAN-D4 against ωB97M-V": {"on_each_member's_sign": {"agree": 4, "disagree": 0}, "on_each_pair's_order": {"agree": 6, "disagree": 0}, "mean_difference": -0.0525, "mean_absolute_difference_as_percent_of_the_mean_size": 0.4, "mean_absolute_difference_in_changes_between_members_as_percent_of_their_mean_size": 3.3}, "B2GP-PLYP-D3(BJ) against ωB97M-V": {"on_each_member's_sign": {"agree": 4, "disagree": 0}, "on_each_pair's_order": {"agree": 6, "disagree": 0}, "mean_difference": 0.02, "mean_absolute_difference_as_percent_of_the_mean_size": 0.2, "mean_absolute_difference_in_changes_between_members_as_percent_of_their_mean_size": 2.6}, "CCSD(T) against ωB97M-V": {"on_each_member's_sign": {"agree": 4, "disagree": 0}, "on_each_pair's_order": {"agree": 6, "disagree": 0}, "mean_difference": 0.145, "mean_absolute_difference_as_percent_of_the_mean_size": 1.1, "mean_absolute_difference_in_changes_between_members_as_percent_of_their_mean_size": 1.4}}}, {"quantity": "the threshold at 0 K of dissociative attachment, with the electron on what remains, in eV", "methods_and_checks": ["A threshold is the least energy that an electron has to bring for the parts at rest, with no barrier or resonance calculated, and a negative one means that the step gives out energy. Single points in PySCF, in a triple-zeta basis with diffuse functions (quadruple zeta for CCSD(T)), on ωB97X-D3(BJ) structures, with a shared spin–orbit shift and, unless the value is vertical, zero-point energy. A member may never have been made. Each ion has the lowest form that any start reached. Other isomers weren't searched for, and may lie lower. Thresholds of attachment aren't checked against measurements."], "members": [{"member": "e⁻ + TiF3(OH) → TiF3⁻ + OH", "note": "In the reference determinant of CCSD(T), TiF3⁻ is a mixture of spins (⟨S²⟩ is 0.57, against 0.00 for a pure singlet), which makes CCSD(T) less sure.", "ωB97M-V": 3.36, "PBE0-D3(BJ)": 3.56, "r²SCAN-D4": 3.91, "B2GP-PLYP-D3(BJ)": 3.68, "CCSD(T)": 3.68}, {"member": "e⁻ + TiF2(OH)2 → TiF2(OH)⁻ + OH", "note": "In the reference determinant of CCSD(T), TiF2(OH)⁻ is a mixture of spins (⟨S²⟩ is 0.56, against 0.00 for a pure singlet), which makes CCSD(T) less sure.", "ωB97M-V": 3.69, "PBE0-D3(BJ)": 3.86, "r²SCAN-D4": 4.15, "B2GP-PLYP-D3(BJ)": 3.97, "CCSD(T)": 3.97}, {"member": "e⁻ + TiF(OH)3 → TiF(OH)2⁻ + OH", "note": "In the reference determinant of CCSD(T), TiF(OH)2⁻ is a mixture of spins (⟨S²⟩ is 0.47, against 0.00 for a pure singlet), which makes CCSD(T) less sure.", "ωB97M-V": 3.96, "PBE0-D3(BJ)": 4.11, "r²SCAN-D4": 4.36, "B2GP-PLYP-D3(BJ)": 4.2, "CCSD(T)": 4.18}, {"member": "e⁻ + Ti(OH)4 → Ti(OH)3⁻ + OH", "ωB97M-V": 4.17, "PBE0-D3(BJ)": 4.32, "r²SCAN-D4": 4.54, "B2GP-PLYP-D3(BJ)": 4.34, "CCSD(T)": 4.27}], "agreement": {"margin": 0.05, "all methods": {"on_each_member's_sign": {"agree": 4, "disagree": 0}, "on_each_pair's_order": {"agree": 6, "disagree": 0}}, "PBE0-D3(BJ) against ωB97M-V": {"on_each_member's_sign": {"agree": 4, "disagree": 0}, "on_each_pair's_order": {"agree": 6, "disagree": 0}, "mean_difference": 0.168, "mean_absolute_difference_as_percent_of_the_mean_size": 4.4, "mean_absolute_difference_in_changes_between_members_as_percent_of_their_mean_size": 6.3}, "r²SCAN-D4 against ωB97M-V": {"on_each_member's_sign": {"agree": 4, "disagree": 0}, "on_each_pair's_order": {"agree": 6, "disagree": 0}, "mean_difference": 0.445, "mean_absolute_difference_as_percent_of_the_mean_size": 11.7, "mean_absolute_difference_in_changes_between_members_as_percent_of_their_mean_size": 22.2}, "B2GP-PLYP-D3(BJ) against ωB97M-V": {"on_each_member's_sign": {"agree": 4, "disagree": 0}, "on_each_pair's_order": {"agree": 6, "disagree": 0}, "mean_difference": 0.253, "mean_absolute_difference_as_percent_of_the_mean_size": 6.7, "mean_absolute_difference_in_changes_between_members_as_percent_of_their_mean_size": 18.1}, "CCSD(T) against ωB97M-V": {"on_each_member's_sign": {"agree": 4, "disagree": 0}, "on_each_pair's_order": {"agree": 6, "disagree": 0}, "mean_difference": 0.23, "mean_absolute_difference_as_percent_of_the_mean_size": 6.1, "mean_absolute_difference_in_changes_between_members_as_percent_of_their_mean_size": 26.7}}}]}